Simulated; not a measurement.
{"formula": "Tb7RhI12", "space_group": "R-3", "property": "point defect", "of": {"defect": "interstitial H"}, "method": {"name": "r²SCAN+rVV10 supercell at one k-point, searched from several starting structures in PBEsol, corrected for its size, and set against HSE06's band edges", "program": "VASP 6.6.1, with our DFT code for the band edges and the permittivity, and pydefect 0.10.1 for the correction", "known_error": "Hydrogen's levels were 0.07 eV from measured ones on average in eight semiconductors; formation energies were 0.5 eV off for Schottky and Frenkel pairs, nearly all in halides, and a like calculation of neutral oxygen vacancies was 0.8 eV off."}, "notes": ["H₂ and I₂ are taken as no richer than at 1000 K and 1 bar, and all else is at 0 K. Steam and hydrogen's other gaseous compounds are counted only as solids at 0 K, so in a crystal that hydrogen reduces easily the true formation energy is higher.", "Only its likeliest places were calculated, so a lower one may have been missed. Only the nearest neighbours are listed, so longer bonds may be left out.", "The remaining notes are on the crystal's structure and ground state.", "Tb is calculated as trivalent, with its 4f electrons held in the core, so their moment and levels are left out. Its PAW file is pslibrary's, regenerated with an added f projector that was set by agreement with VASP.", "The ground state's values with spin–orbit coupling are our DFT code's without it, plus the changes that VASP finds in r²SCAN, since our DFT code can't add it with our PAW files that hold 4f electrons in the core."], "caution": "Some of these results are doubtful; see the notes after them.", "values": {"host_band_gap_eV": 0.45, "stable_charges": [1, 0], "further_charges_may_be_stable": true, "transition_levels": [{"charges": "+1/0", "above_valence_band_eV": null, "below_conduction_band_eV": null}], "formation_energy_with_fermi_level_at_valence_band_top_eV": {"+1": 0.3, "0": null}, "formation_energy_with_fermi_level_in_mid_gap_eV": 0.52, "growth_for_these_energies": {"favours_the_defect": "most", "chemical_potentials_from_elements_at_0_K_eV": {"H": -1.14}, "in_equilibrium_with": ["solid Tb₆RhI₁₀ (structure by analogy)", "solid TbHI₂ from OQMD"]}}, "structure": {"cell": {"a": 15.436, "c": 10.733}, "sites": [["Tb", "3a", 0, 0, 0], ["Tb", "18f", 0.0442, 0.16, 0.3591], ["Rh", "3b", 0, 0, 0.5], ["I", "18f", 0.016, 0.5876, 0.16], ["I", "18f", 0.0507, 0.1817, 0.8401]], "relaxed_in": "r²SCAN+rVV10", "starting_structure": "a calculated one from the Materials Project"}, "ground_state": {"method": "r²SCAN+rVV10", "program": "our DFT code", "energy_above_hull_meV_per_atom": 0, "magnetic_order_without_4f_moments": "none"}, "notes_on_the_results": {"notes": ["Charges from +1 to −1 were calculated, in a supercell of 60 atoms whose images lie 10.7 Å apart. There, at one mean-value k-point, away from Γ, VASP relaxed 13 defect structures with PBEsol, and then, with r²SCAN+rVV10, the best at each charge that the defect held. A relaxation stops, often at its first step in the second functional, once it is predicted to gain under 4 meV more in the first or 8 meV in the second, and that gain is counted. One that runs out of steps may have up to 50 meV left. The size correction (after Kumagai and Oba) uses a static permittivity of 10.1 to 18.6 by axis, from our DFT code's perturbation theory with r²SCAN. That functional gives this crystal a direct gap of only 0.19 eV, so the permittivity is a rough one, from a coarse k-mesh that avoids the points of high symmetry.", "Aligned by the mean electrostatic potential, HSE06's valence-band top lies 0.13 eV below r²SCAN+rVV10's, and its conduction-band bottom 0.18 eV above r²SCAN+rVV10's, whose gap is 0.14 eV with the supercell's settings. These values leave out spin–orbit coupling, which hardly changes the ground state's gap. The 4f electrons of Tb are held in the core, so any band edge, level or trapping that they would bring is left out. Unless it is said below, a deep level stays put while those edges move, so its depth changes by that edge's shift.", "The level (+1/0) isn't settled: at a charge of 0, not every starting structure settled in the search for a distortion that traps its electron. Whatever that state's energy, the charges +1 and −1 cross 0.27 eV above the valence-band top and 0.18 eV below the conduction-band bottom, so the donor level is at least that deep.", "At a charge of +1, it has 1 Rh at 1.77 Å. At a charge of −1, it has 4 Tb at 2.22 to 2.43 Å.", "From H₂ gas at 1000 K and 1 bar, whatever else that would form, H⁺ costs −0.13 eV with the Fermi level at the valence-band top.", "These further numbers aren't settled. A state at a charge of 0 isn't counted, since a carrier might trap itself more deeply. If it is counted, then by r²SCAN+rVV10's own states, at +1, 0 and −1, (+1/0) lies 0.11 eV above the valence-band top, and (0/−1) lies 0.02 eV below the conduction-band bottom. The formation energy in mid-gap is then 0.41 eV, under the conditions of growth that favour the defect most.", "Whether a charge more negative than 0 is stable isn't known, since that turns on an energy that this method can't give.", "These numbers aren't settled, and are only for information. With the Fermi level at the valence-band top, the formation energy came out at 0.56 eV or less at a charge of 0 and 0.84 eV at −1. A bound isn't a run's energy, but that of the next charge with a weakly bound carrier added.", "The remaining notes are on the crystal's structure and ground state.", "The ground state's band edges weren't searched for again with spin–orbit coupling, so its gap with that may be too wide.", "In r²SCAN+rVV10, a gap as narrow as this crystal's is often half the real one, or less."]}, "run_times": {"this_property": ["Our DFT code, r²SCAN single point (20 atoms, 3×3×3 k-mesh): 43 s on 4 vCPUs (Intel Xeon).", "Our DFT code, r²SCAN single point (20 atoms, 4×4×4 k-mesh): 16 s on 16 vCPUs (Intel Xeon).", "Our DFT code, r²SCAN single point with band energies, 3 runs (20 atoms, 28 k-points): from 14 s (bands at 15 k-points) to 22 s (bands at 46 k-points) on 16 vCPUs (AMD EPYC), summing to 55 s.", "Our DFT code, r²SCAN single point with band energies (20 atoms, 3×3×3 k-mesh, bands at 4 k-points): 22 s on 4 vCPUs (Intel Xeon).", "Our DFT code, HSE06 single point with band energies, 2 runs (20 atoms, 3×3×3 k-mesh): 8.9 min (bands at 4 k-points) and 14 min (bands at 9 k-points) on 32 vCPUs (Intel Xeon).", "Our DFT code, HSE06 single point (20 atoms, 3×3×3 k-mesh): 2.7 min on 32 vCPUs (Intel Xeon).", "Our DFT code, r²SCAN DFPT permittivity and Born charges with their ground state (20 atoms, 3×3×3 k-mesh): 8.7 min on 16 vCPUs (AMD EPYC).", "Our DFT code, r²SCAN DFPT Γ-point phonons with their ground state (20 atoms, 3×3×3 k-mesh): 59 min on 16 vCPUs (Intel Xeon).", "pydefect, finite-size charge corrections, 13 runs: 2 to 5 s each on 4 vCPUs, summing to 38 s.", "Its runs, timed or not, include those on the perfect crystal, and any on an element, but not those behind its hull of competing phases."]}}